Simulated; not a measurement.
{"material": "amorphous Hf₆₁La₂₃Si₁₆ oxide", "family": "amorphous high-κ oxides", "design": {"base": "Hf", "second": "Si", "second_percent": 16, "third": "La", "third_percent": 23, "fourth": null, "fourth_percent": 0, "nitrogen": 0}, "nominal_atomic_percent": {"Hf": 21.14, "La": 7.97, "O": 65.34, "Si": 5.55}, "method": "One cell of this glass, which learned potentials quenched from the melt and DFT then relaxed. One cell's values scatter about the glass's. Springs kept the hot anions from pairing. So fast a quench leaves more disorder than a real glass has, and the composition may really crystallise or unmix. VASP then calculated the cells in r²SCAN+rVV10 at one k-point, without spin. A cell counts as relaxed if no force is over 0.15 eV/Å. A learned potential proposes how the ions follow a strain or a field, and directions in which it slides are pinned. That can leave one cell's modulus a fifth too high. The moduli are Voigt's averages, an upper bound. Neighbours are counted within 1.32 times the cation's usual distance to its three nearest anions, and their means are over the cations. The mean bond length averages each kind of bond's median. The formation energy is from the elements' crystals and molecules, whose runs had their own cutoff and k-meshes, with no correction. The electrons' responses are plain r²SCAN's. The spectrum is of independent electrons on a finer mesh, with the empty bands raised by HSE06's shift. Tauc's line is fitted where α is 30,000 to 200,000 per cm, and no gap is given where it ends well below the cells' lowest transitions. The index is at 633 nm, from ε∞ in a finite field, with that spectrum's dispersion.", "check_against_measurements": {"summary": "Against measurements on dense films and bulk glasses of oxides and oxynitrides, this method's mean error, and its root-mean-square error in a change, were: density 1% low and 5% (45 cases); Young's modulus 18% low and 21% (29 cases); index 1% high and 3% (34 cases); dielectric constant κ 3% low and 37% (76 cases); Tauc gap 13% low and 23% (31 cases, and 1 with no value). Over amorphous materials of all sorts, they were 1% high and 2% for 50 bond lengths, and 1% high and 13% for 53 coordination numbers. No formation energy or thermal conductivity was compared.", "properties": {"density": {"bar": "met", "least_change_taken_as_resolved": "12%"}, "Young's modulus": {"bar": "missed, with an error in a change of 21% (23% among films), against a bar of 11% and 64% for predicting no change", "least_change_taken_as_resolved": "26%"}, "refractive index": {"bar": "missed, with an error in a change of 4.1% among films, against a bar of 3.5% and 19% for predicting no change", "least_change_taken_as_resolved": "7%"}, "dielectric constant κ": {"bar": "missed, with an error in a change of 37% (45% among films), against a bar of 15% and 90% for predicting no change", "least_change_taken_as_resolved": "57%"}, "Tauc gap": {"bar": "missed, with an error in a change of 23%, against a bar of 9% and 39% for predicting no change", "least_change_taken_as_resolved": "26%"}, "mean bond length": {"bar": "missed, with an error in a change of 2.7% among films, against a bar of 2% and 22% for predicting no change", "least_change_taken_as_resolved": "4%"}, "mean coordination number": {"bar": "missed, with an error in a change of 13% (15% among films), against a bar of 10% and 69% for predicting no change", "least_change_taken_as_resolved": "17%"}}}, "atoms_in_the_cell": {"Hf": 21, "La": 8, "O": 64, "Si": 5}, "density_g_per_cm3": 7.711, "youngs_modulus_gpa": 103.769, "mean_coordination": 6.176, "mean_bond_length_angstrom": 2.176, "formation_energy_ev_per_atom": -3.648, "static_dielectric_constant": 18.343, "refractive_index": 2.006, "tauc_gap_ev": 5.566, "bulk_modulus_gpa": 110.872, "shear_modulus_gpa": 38.604, "electronic_dielectric_constant": 3.918, "hse06_gap_between_levels_at_gamma_ev": 5.27, "failures": [], "structure_from_the_learned_potential": {"cubic_cell_side_angstrom": 10.942, "positions_angstrom": {"Hf": [[9.393, 4.812, 4.434], [7.673, 7.58, 3.111], [1.732, 2.137, 7.302], [10.779, 8.275, 5.036], [6.151, 10.436, 4.447], [5.613, 5.491, 4.515], [9.527, 10.465, 2.422], [6.071, 5.088, 8.32], [2.645, 10.211, 6.31], [5.172, 2.142, 6.929], [1.109, 2.509, 2.812], [3.312, 8.312, 3.68], [4.297, 2.918, 3.442], [2.377, 10.674, 2.032], [9.64, 1.243, 5.136], [8.332, 0.404, 10.565], [7.329, 2.202, 2.847], [7.5, 7.434, 6.537], [1.196, 0.26, 10.054], [2.777, 5.058, 8.683], [4.22, 7.529, 6.898]], "La": [[5.086, 6.428, 0.681], [0.632, 7.904, 0.748], [5.511, 9.92, 9.088], [10.002, 10.114, 7.872], [4.142, 2.028, 10.655], [1.885, 5.225, 5.072], [10.753, 3.27, 10.542], [10.28, 5.828, 7.952]], "O": [[5.958, 0.485, 6.125], [0.977, 5.205, 9.518], [6.089, 8.358, 7.505], [5.748, 6.052, 6.492], [8.379, 4.125, 0.944], [7.839, 6.088, 8.072], [3.841, 6.58, 4.879], [3.319, 1.306, 6.416], [5.639, 1.397, 3.574], [0.363, 1.879, 5.982], [7.875, 10.258, 8.969], [4.365, 3.784, 8.128], [1.806, 2.282, 9.375], [6.385, 4.667, 10.287], [7.104, 8.675, 4.874], [10.0, 10.261, 5.457], [0.947, 1.345, 0.954], [7.682, 2.304, 10.056], [7.983, 0.399, 3.937], [0.579, 9.308, 9.863], [0.516, 9.906, 1.996], [1.404, 0.161, 7.918], [1.284, 4.006, 1.382], [9.137, 5.941, 2.692], [9.446, 3.701, 8.697], [8.808, 1.587, 7.006], [10.692, 1.125, 3.359], [3.571, 9.241, 7.808], [9.214, 9.834, 0.605], [8.603, 1.288, 1.551], [10.172, 0.921, 9.74], [2.502, 6.41, 0.93], [6.089, 2.771, 1.127], [6.22, 0.075, 0.411], [8.624, 2.933, 4.168], [1.155, 8.924, 6.358], [9.185, 4.204, 6.359], [3.148, 1.701, 2.226], [2.545, 6.486, 7.272], [9.41, 8.007, 6.818], [7.458, 6.739, 1.123], [0.119, 4.055, 3.734], [4.564, 6.368, 8.926], [5.006, 1.225, 8.699], [2.431, 3.029, 4.233], [1.467, 7.543, 3.969], [5.38, 8.646, 0.34], [2.821, 8.737, 1.796], [10.591, 6.219, 5.413], [4.83, 10.0, 2.699], [3.726, 4.612, 2.342], [9.91, 6.094, 0.092], [4.73, 3.675, 5.329], [2.456, 10.205, 4.099], [4.291, 9.092, 5.379], [6.928, 3.345, 7.462], [3.021, 10.892, 10.936], [7.627, 6.154, 4.763], [7.185, 9.409, 2.308], [3.436, 4.358, 10.708], [6.233, 4.027, 3.301], [9.507, 8.552, 3.365], [5.613, 6.982, 3.047], [1.653, 4.13, 7.179]], "Si": [[8.581, 3.126, 7.441], [2.633, 4.837, 1.115], [7.135, 3.431, 0.081], [5.854, 9.772, 1.406], [8.744, 5.751, 1.106]]}}, "structure_relaxed_by_dft": {"cubic_cell_side_angstrom": 10.906, "positions_angstrom": {"Hf": [[9.363, 4.801, 4.419], [7.639, 7.561, 3.096], [1.736, 2.146, 7.262], [10.755, 8.245, 5.0], [6.106, 10.382, 4.442], [5.574, 5.475, 4.49], [9.494, 10.432, 2.426], [6.041, 5.069, 8.283], [2.645, 10.202, 6.248], [5.169, 2.133, 6.909], [1.109, 2.491, 2.828], [3.357, 8.261, 3.634], [4.277, 2.895, 3.453], [2.372, 10.639, 2.022], [9.583, 1.236, 5.117], [8.324, 0.387, 10.53], [7.303, 2.181, 2.842], [7.478, 7.397, 6.512], [1.222, 0.258, 9.994], [2.758, 5.042, 8.672], [4.188, 7.51, 6.879]], "La": [[5.044, 6.423, 0.64], [0.605, 7.876, 0.754], [5.508, 9.88, 9.048], [9.99, 10.078, 7.826], [4.142, 2.027, 10.628], [1.873, 5.217, 5.062], [10.718, 3.237, 10.525], [10.259, 5.813, 7.947]], "O": [[5.967, 0.473, 6.123], [0.973, 5.194, 9.522], [6.059, 8.309, 7.481], [5.727, 6.033, 6.46], [8.369, 4.102, 0.93], [7.8, 6.064, 8.06], [3.813, 6.564, 4.89], [3.327, 1.314, 6.374], [5.61, 1.38, 3.586], [0.351, 1.864, 5.966], [7.867, 10.207, 8.936], [4.325, 3.761, 8.101], [1.818, 2.281, 9.343], [6.351, 4.643, 10.249], [7.087, 8.639, 4.861], [9.967, 10.214, 5.401], [0.947, 1.325, 0.956], [7.658, 2.283, 10.008], [7.954, 0.393, 3.92], [0.592, 9.271, 9.815], [0.514, 9.858, 2.013], [1.411, 0.174, 7.873], [1.27, 3.989, 1.398], [9.126, 5.922, 2.666], [9.419, 3.687, 8.684], [8.779, 1.574, 6.989], [10.657, 1.116, 3.357], [3.562, 9.23, 7.754], [9.188, 9.773, 0.615], [8.593, 1.284, 1.543], [10.155, 0.91, 9.71], [2.476, 6.398, 0.946], [6.076, 2.755, 1.133], [6.208, 0.101, 0.405], [8.6, 2.922, 4.15], [1.158, 8.91, 6.32], [9.147, 4.194, 6.341], [3.136, 1.704, 2.223], [2.507, 6.477, 7.27], [9.388, 7.974, 6.79], [7.401, 6.697, 1.13], [0.119, 4.034, 3.725], [4.538, 6.35, 8.904], [4.99, 1.218, 8.67], [2.422, 2.993, 4.265], [1.48, 7.526, 3.935], [5.378, 8.63, 0.319], [2.819, 8.707, 1.767], [10.565, 6.192, 5.392], [4.796, 9.979, 2.673], [3.699, 4.612, 2.383], [9.851, 6.108, 0.052], [4.722, 3.679, 5.334], [2.474, 10.189, 4.08], [4.31, 9.074, 5.336], [6.902, 3.334, 7.445], [3.034, 10.861, 10.894], [7.593, 6.125, 4.725], [7.153, 9.391, 2.306], [3.429, 4.353, 10.7], [6.211, 4.005, 3.294], [9.466, 8.499, 3.342], [5.522, 7.023, 3.041], [1.593, 4.138, 7.171]], "Si": [[8.555, 3.113, 7.428], [2.614, 4.826, 1.142], [7.117, 3.412, 0.074], [5.834, 9.759, 1.391], [8.71, 5.733, 1.088]]}}, "run_times": ["melt and quench on the learned potential PET-MAD-S 1.6 (with VASP's single points, to correct its pressure), 6 runs (98 to 101 atoms): 7,805 to 11,531 s each on 4 vCPUs (AMD EPYC).", "r²SCAN+rVV10 relaxation in VASP, 6 runs (98 to 101 atoms): 400 to 1,112 s each on 16 vCPUs (AMD EPYC, Intel Xeon).", "r²SCAN response to a field in VASP, 4 runs (98 to 101 atoms): 1,724 to 3,874 s each on 16 vCPUs (AMD EPYC, Intel Xeon).", "r²SCAN+rVV10 force constants in VASP, 4 runs (98 to 101 atoms): 1,239 to 2,567 s each on 16 vCPUs (AMD EPYC, Intel Xeon).", "r²SCAN+rVV10 elastic constants in VASP, 6 runs (98 to 101 atoms): 1,109 to 2,862 s each on 16 vCPUs (AMD EPYC, Intel Xeon).", "HSE06 levels in VASP, 4 runs (98 to 101 atoms): 361 to 648 s each on 16 vCPUs (AMD EPYC).", "r²SCAN optical spectrum in VASP, 4 runs (98 to 101 atoms): 845 to 1,462 s each on 16 vCPUs (AMD EPYC, Intel Xeon)."]}